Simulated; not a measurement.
{"material": "A free film of polar orthorhombic (Pca2₁) Hf0.5Zr0.5O2 with (001) faces, 6 layers of cations thick, at its crystal's own lattice, with 1 × (Cl⁻ added on the polarisation's positive face and H⁺ added on its negative one) in the cell", "series": ["A free film of polar orthorhombic (Pca2₁) Hf0.5Zr0.5O2 with (001) faces, 6 layers of cations thick, at its crystal's own lattice. What changes is what cancels the polarisation's bound charge.", "A free film of a compound in the phase polar orthorhombic (Pca2₁) with (001) faces, 6 layers of cations thick, at its crystal's own lattice, with 1 × (Cl⁻ added on the polarisation's positive face and H⁺ added on its negative one) in the cell. What changes is the compound."], "method": "Plane-wave PAW DFT in VASP 6.6.1, with static nuclei and a 600 eV cutoff, on a neutral periodic film of Zr6Hf6O24HCl with 14 Å of vacuum and a dipole correction. It was cut from the crystal's r²SCAN+rVV10 structure (indexed on a cell of 5.249, 5.038 and 5.061 Å at 90.0°, 90.0° and 90.0°), with a face of 5.038 × 5.249 Å at 90.0°. Hf and Zr fill alternate planes, which cross the film. Energies are on a 2×2 k-mesh that is shifted off Γ. Levels are on a 2×2 one with Γ, which can miss a band's edge, and so are HSE06's energies, as differences from r²SCAN+rVV10's. One-shot HSE06 is HSE06's energy and levels on r²SCAN+rVV10's orbitals, without self-consistency. There is no vibrational energy, substrate or electrode. The learned potential PET-MAD, with an electrostatic term of ours, relaxed 738 arrangements of a face on 1 cut of the crystal, with the inside held, and then 30 whole films. It also relaxed 2 starts made from the forms that like films take at another thickness or strain, in a smaller cell or in a like compound, or from its own with Hf and Zr exchanged. With steps from PET-MAD, r²SCAN+rVV10 relaxed 3 structures, and this is the lowest that keeps the phase. The others ended +0.00 and +0.03 eV from it. No larger cell was searched, and no other phase unless this film or a like one fell into it. Every atom was free, with no symmetry. The other functionals' values are single points on that structure and on its crystal's. By our own marks, a film keeps its phase if at most a twentieth of its middle layers' bonds break, as few are new, and as vectors they lie within 0.35 Å of the crystal's on average. A bond that moves by over 1.2 Å counts as broken.", "known_errors": ["We have no measured energy for this sort of ending.", "The crystals' ionisation energies in HSE06, one-shot or self-consistent, against 9 from photoemission on oxides and GaN: 7% off on average (our mark is 10%), and 3 are too large in size; the changes between them are 71% off (mark 50%), and 24 of 27 go the right way. This missed our marks.", "A search with twice the effort, from another seed, found a lower form, by over 0.02 J/m², in 3 of 34 films with an ending or moved ions that keep their phase. The largest gain was 0.09 J/m², or 8% of their mean surface energy.", "The records give the forms so found, but a film with no such start may have missed as much.", "With hydrogen on the faces, the levels depend on which of several nearly tied arrangements is lowest. In 33 of our first 94 watered films with several forms, those within 0.1 eV of each other differed by over 0.5 eV in the vacuum's step, and by up to 1.9 eV, or 30% of an ionisation energy.", "In PBEsol, Quantum ESPRESSO's energies for each area differ from VASP's by 1.1% on average, in 82 of our bare films.", "On average over the 306 of our bare Hf0.5Zr0.5O2 films that had both, one-shot HSE06 differs from self-consistent HSE06 by 0.2% in the energy for each area, +0.05 eV (+0.6%) in the ionisation energy and +0.13 eV (+2.4%) in the gap."], "doubts": ["Some of these results are doubtful; see the notes after them."], "thickness_at_the_crystal's_density_nm": 1.52, "r²SCAN+rVV10_phase": "Of the 42 bonds that its middle has as cut, it has broken 0, and it has made 0 new. As vectors they lie 0.07 Å from the crystal's. The coordination there is 6.8. So it keeps its phase.", "energies": {"about": "The film's energy over that of its crystal and the gases, for the area of its two faces, so it's their mean. The cell takes up 1 HCl, as free molecules at 0 K.", "surface_energy_J_per_m2": {"r²SCAN+rVV10": 1.357, "r²SCAN": 1.184, "PBEsol": 1.108, "LDA": 1.22, "one-shot HSE06": 1.101, "HSE06": 1.099, "spread_as_percent_of_the_main_value": 19}, "the_compound's_usual_phase": "monoclinic (P2₁/c)", "the_film's_energy_over_that_phase's_crystal_and_the_gases_meV_per_cation": {"r²SCAN+rVV10": 412.6, "r²SCAN": 381.0, "PBEsol": 360.5, "LDA": 379.6, "one-shot HSE06": 369.7, "HSE06": 369.3}, "its_own_crystal's_part_of_that_meV_per_cation": {"r²SCAN+rVV10": 39.3, "r²SCAN": 55.3, "PBEsol": 55.8, "LDA": 43.9, "one-shot HSE06": 66.7, "HSE06": 67.1}, "energy_of_the_change_from_the_bare_film_eV": {"for": "each pair of charges", "r²SCAN+rVV10": -1.394, "r²SCAN": -0.956, "PBEsol": -1.013, "LDA": -1.686, "one-shot HSE06": -0.695, "HSE06": -0.694, "methods_agree_on_the_sign": "yes"}}, "r²SCAN+rVV10_stress": {"about": "The film's stress beyond its crystal's, as the mean of its two faces. It's positive where a face would shrink, and x is along the cell's first axis.", "surface_stress_N_per_m": {"xx": 0.92, "yy": -1.63, "xy": 0.94}}, "r²SCAN+rVV10_polarisation": {"the_crystal's_bound_charge_by_formal_charges": "0.91 e on each face of the cell (55 μC/cm²), positive on the bottom", "opposite_charge_of_the_moved_ions_e": 1, "cations'_mean_shift_against_the_anions_along_x_y_and_the_normal_A": {"in_the_crystal": [0.0, 0.0, -0.289], "in_the_film's_middle": [-0.006, -0.002, -0.323]}, "about_that_shift": "The film's is the crystal's, plus the mean change in each middle cation's offset from the centre of the 8 anions that are its nearest in the unstrained crystal.", "that_shift_in_the_middle_along_the_crystal's_as_percent_of_it": 112}, "levels_eV": {"the_top's_vacuum_over_the_bottom's": {"r²SCAN+rVV10": -0.4, "r²SCAN": -0.42, "PBEsol": -0.41, "LDA": -0.38, "HSE06": -0.46}, "about_the_edges": "Against the vacuum beside each face. The film's own edges are its last filled and first empty levels, wherever in the film they lie. The crystal's edges are those of the bulk, placed by the mean potential at the middle layers' cations, so they leave out surface states and confinement.", "the_film's_own_edges": {"r²SCAN+rVV10": {"top": {"ionisation_energy": 6.35, "electron_affinity": 2.9}, "bottom": {"ionisation_energy": 6.77, "electron_affinity": 3.32}, "gap": 3.45}, "one-shot HSE06": {"top": {"ionisation_energy": 7.14, "electron_affinity": 2.44}, "bottom": {"ionisation_energy": 7.56, "electron_affinity": 2.86}, "gap": 4.7}, "HSE06": {"top": {"ionisation_energy": 7.09, "electron_affinity": 2.45}, "bottom": {"ionisation_energy": 7.55, "electron_affinity": 2.91}, "gap": 4.65}}, "the_crystal's_edges": {"r²SCAN+rVV10": {"top": {"ionisation_energy": 6.78, "electron_affinity": 2.19}, "bottom": {"ionisation_energy": 7.2, "electron_affinity": 2.61}, "gap": 4.58}, "one-shot HSE06": {"top": {"ionisation_energy": 7.53, "electron_affinity": 1.7}, "bottom": {"ionisation_energy": 7.95, "electron_affinity": 2.12}, "gap": 5.83}, "HSE06": {"top": {"ionisation_energy": 7.46, "electron_affinity": 1.73}, "bottom": {"ionisation_energy": 7.91, "electron_affinity": 2.19}, "gap": 5.73}}}, "r²SCAN+rVV10_structure": {"about": "Coordinations are Hoppe's effective ones, with their weighted bond lengths. An anion's charge is Bader's, with its hydrogens'. A face's anions are those down to 1.2 Å under its outer layer of cations.", "space_group_within_0.05_A": "P1", "its_cut_leaves_two_like_faces": false, "the_crystal": {"coordination": 6.8, "bond_A": 2.139, "bader_charge_e": 2.67, "anions": ["4 O on 3 cations at 2.11 Å, -1.33 e", "4 O on 4 cations at 2.18 Å, -1.34 e"]}, "layers_of_cations_from_the_top": {"coordination": [5.7, 6.7, 6.8, 6.8, 7.0, 5.4], "bond_A": [2.1, 2.14, 2.141, 2.141, 2.153, 2.101], "bader_charge_e": [2.62, 2.67, 2.67, 2.67, 2.67, 2.6]}, "spacings_between_them_A": [2.498, 2.539, 2.511, 2.5, 2.362], "their_changes_from_the_crystal's_percent": [-1.3, 0.3, -0.8, -1.2, -6.6], "each_face's_anions_and_any_foreign_ones_inside": {"top": ["1 O on 2 cations at 2.01 Å, -1.24 e", "2 O on 3 cations at 2.17 Å, -1.35 e", "1 OH on 2 cations at 2.18 Å, -0.68 e"], "bottom": ["1 Cl on 2 cations at 2.68 Å, -0.71 e", "1 O on 2 cations at 1.99 Å, -1.27 e", "1 O on 3 cations at 2.12 Å, -1.26 e", "2 O on 4 cations at 2.19 Å, -1.35 e"]}, "cell_A": [[5.038, 0.0, 0.0], [-0.002, 5.249, 0.0], [0.0, 0.0, 30.3]], "fractional_positions": {"H": "0.4572 0.8953 0.7694", "O": "0.5370 0.7845 0.7478; 0.4866 0.2734 0.7428; 0.9397 0.3670 0.6853; 0.0721 0.8724 0.6852; 0.5469 0.7385 0.6634; 0.4656 0.2387 0.6602; 0.0817 0.6291 0.5999; 0.9268 0.1285 0.5999; 0.5432 0.7673 0.5801; 0.4608 0.2637 0.5791; 0.9210 0.3735 0.5178; 0.0780 0.8774 0.5171; 0.5466 0.7415 0.4960; 0.4601 0.2364 0.4959; 0.0951 0.6184 0.4381; 0.9223 0.1231 0.4342; 0.4586 0.2554 0.4131; 0.5487 0.7638 0.4115; 0.0906 0.8851 0.3595; 0.8895 0.4067 0.3590; 0.4259 0.2520 0.3301; 0.5315 0.7474 0.3255; 0.8670 0.1026 0.2938; 0.0734 0.6290 0.2752", "Zr": "0.2994 0.5161 0.7051; 0.7396 0.4705 0.6204; 0.2706 0.5335 0.5371; 0.7375 0.4656 0.4545; 0.2666 0.5324 0.3742; 0.7451 0.4588 0.2933", "Hf": "0.7113 0.0414 0.7025; 0.2600 0.9632 0.6224; 0.7300 0.0338 0.5381; 0.2691 0.9676 0.4549; 0.7259 0.0407 0.3703; 0.2254 0.9648 0.2952", "Cl": "0.4354 0.2098 0.2306"}}, "notes_on_the_results": {"doubts": ["The bare film leaves this phase, so the energy of the change from it includes that, and is only rough. "]}, "run_times": ["a crystal's r²SCAN+rVV10 relaxation in VASP, with steps from PET-MAD, 2 runs (12 atoms): 219 to 255 s each on 16 vCPUs (AMD EPYC).", "a search of the faces with the learned potential PET-MAD, 5 runs (36 to 38 atoms): 202 to 459 s each on 16 vCPUs (AMD EPYC, Intel Xeon).", "a film's r²SCAN+rVV10 relaxation in VASP, with steps from PET-MAD, 13 runs (36 to 38 atoms): 663 to 4,136 s each on 16 vCPUs (AMD EPYC, Intel Xeon).", "relaxations with the learned potential PET-MAD, 4 runs (36 to 38 atoms): 30 to 91 s each on 8 vCPUs (AMD EPYC, Intel Xeon).", "a film's single points in VASP, in r²SCAN+rVV10, r²SCAN, PBEsol and the LDA, with Bader's charges by critic2, 2 runs (36 to 38 atoms): 469 to 588 s each on 16 vCPUs (AMD EPYC, Intel Xeon).", "a film's one-shot HSE06 single point in VASP, after one in r²SCAN+rVV10, 2 runs (36 to 38 atoms): 390 to 618 s each on 16 vCPUs (Intel Xeon).", "a film's HSE06 single point in VASP, after one in r²SCAN+rVV10, 2 runs (36 to 38 atoms): 1,995 to 2,094 s each on 32 vCPUs (AMD EPYC).", "a crystal's single points in VASP, in r²SCAN+rVV10, r²SCAN, PBEsol and the LDA, with Bader's charges by critic2 (12 atoms): 192 s on 8 vCPUs (AMD EPYC).", "a crystal's one-shot HSE06 single point in VASP, after one in r²SCAN+rVV10, 3 runs (12 atoms): 125 to 210 s each on 8 vCPUs (AMD EPYC).", "a crystal's HSE06 single point in VASP, after one in r²SCAN+rVV10 (12 atoms): 576 s on 16 vCPUs (Intel Xeon).", "a crystal's single points in VASP, in r²SCAN+rVV10, r²SCAN, PBEsol and the LDA, with Bader's charges by critic2, 2 runs (12 atoms): 215 to 322 s each on 16 vCPUs (AMD EPYC).", "a crystal's HSE06 single point in VASP, after one in r²SCAN+rVV10, 2 runs (12 atoms): 929 to 1,308 s each on 32 vCPUs (AMD EPYC).", "a molecule's r²SCAN+rVV10 relaxation in VASP, and its single points in the other functionals (2 atoms): 239 s on 16 vCPUs (AMD EPYC)."]}